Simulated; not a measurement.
{"formula": "CsMnSn2Cl8", "space_group": "P-1", "property": "band gap", "method": {"name": "HSE06, without phonons or spin–orbit coupling, but for the values that name the coupling", "program": "dft", "known_error": "In our tests on 44 magnetic insulators of 3d metals, HSE06 missed the measured gap, mostly an edge of absorption, by 0.7 eV on average, and was usually too wide."}, "notes": ["The least direct gap is taken within one spin.", "HSE06's band edges were sought on its k-mesh, at points where the ground state's bands lie at or near their edges, and where its own levels pointed to a narrower gap. So a place that symmetry doesn't fix is usually taken from those bands, and is only rough.", "That is with the moments along c, and is only an estimate, since a magnet's band edges may be other states in the two methods.", "Coordinates of k are in the reciprocal axes of the conventional cell.", "The remaining notes are on the crystal's structure and ground state.", "r²SCAN+U+rVV10 can choose the wrong magnetic order, or give one to a crystal that really has none."], "caution": "The crystal's structure or ground state is in some doubt; see the notes after the results.", "structure": {"cell": {"a": 5.843, "b": 7.14, "c": 8.686, "alpha": 78.99, "beta": 80.91, "gamma": 81.02}, "sites": [["Cs", "1a", 0, 0, 0], ["Mn", "1b", 0, 0, 0.5], ["Sn", "2i", 0.3776, 0.3918, 0.2471], ["Cl", "2i", 0.1907, 0.7078, 0.717], ["Cl", "2i", 0.0983, 0.2373, 0.6087], ["Cl", "2i", 0.3413, 1.0023, 0.3272], ["Cl", "2i", 0.4423, 0.2855, -0.027]], "relaxed_in": "r²SCAN+U+rVV10 (U = 1.7 eV on Mn)", "starting_structure": "a calculated one from the Alexandria database"}, "values": {"band_gap_eV": 1.81, "gap_type": "indirect, but nearly direct", "valence_top_at": "near k = (0.31, −0.12, 0.22)", "conduction_bottom_at": "zone-boundary point k = (0.5, 0, 0.5)", "least_direct_gap_eV": 1.83, "least_direct_gap_at": "near k = (0.39, 0.09, 0.35)", "band_gap_with_spin_orbit_eV": 1.81, "sizes_of_the_largest_moments_within_atomic_spheres_μB": {"Mn": 3.72}}, "ground_state": {"method": "r²SCAN+U+rVV10", "program": "dft", "energy_above_hull_meV_per_atom": 128, "band_gap_eV": 0.95, "band_gap_with_spin_orbit_eV": 0.95, "magnetic_order": "ferromagnetic", "kind_of_order_is_decided_in_this_method": false}, "notes_on_the_results": {"notes": ["At their nearest, the two edges' k-points lie 0.27 Å⁻¹ apart.", "Both edges belong to the majority spin.", "Spin–orbit coupling doesn't change the gap in r²SCAN+U+rVV10 on this structure, and so is taken not to change HSE06's.", "The remaining notes are on the crystal's structure and ground state.", "The crystal's relaxation moved far from the starting structure.", "The magnetic order is undecided, since the lowest states are too close to rank with confidence.", "The gap depends on the order: in r²SCAN+U+rVV10 and on the same k-points, another state, with opposed spins and no net moment, has a gap that is 0.07 eV wider."]}, "run_times": {"this_property": ["HSE06 single point with band energies (12 atoms, 18 k-points, bands at 9 k-points, spin-polarised): 37 s on 16 vCPUs (Intel Xeon)."]}}